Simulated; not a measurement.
{"formula": "KNaPb2Br6", "space_group": "R3", "property": "spin–orbit splittings at the band edges", "method": {"name": "r²SCAN with spin–orbit coupling", "program": "dft", "known_error": "In our tests on 11 semiconductors with no atom heavier than tellurium, r²SCAN's split-off energies were typically 5% under the measured ones (in Carrier and Wei, arXiv:cond-mat/0403409), while its gaps are usually too narrow, and its spin splittings have had only one test against measurement (Sakano et al., arXiv:1205.3005)."}, "notes": ["The bands, and so the gap, were made self-consistent with spin–orbit coupling, with no atom moved.", "Coordinates of k are in the reciprocal axes of the conventional cell.", "The remaining notes are on the crystal's structure and ground state.", "Without spin–orbit coupling, the gap in r²SCAN+rVV10 of a halide of Tl or Pb is typically about 10% too narrow.", "With spin–orbit coupling a gap in r²SCAN+rVV10 is usually too narrow, so it needn't be nearer the real one than the gap without."], "structure": {"cell": {"a": 7.727, "c": 20.344}, "sites": [["K", "3a", 0, 0, 0], ["Na", "3a", 0, 0, 0.4893], ["Pb", "3a", 0, 0, 0.2902], ["Pb", "3a", 0, 0, 0.7974], ["Br", "9b", -0.0048, 0.3108, 0.8886], ["Br", "9b", 0.0274, 0.6336, 0.057]], "relaxed_in": "r²SCAN+rVV10", "starting_structure": "a calculated one from the Alexandria database"}, "values": {"r²SCAN_gap_without_the_coupling_eV": 3.17, "r²SCAN_gap_with_the_coupling_eV": 2.11, "valence_top_at": "near k = (0.02, 0, 0.02)", "conduction_bottom_at": "near k = (0, 0.08, 0.04)", "valence_spin_splitting_meV": 12, "valence_spin_splitting_coefficient_α_eV_Å": 0.31, "conduction_spin_splitting_meV": 160, "conduction_spin_splitting_coefficient_α_eV_Å": 1.1}, "ground_state": {"method": "r²SCAN+rVV10", "program": "dft", "energy_above_hull_meV_per_atom": 51, "magnetic_order": "none"}, "notes_on_the_results": {"notes": ["Without the coupling, neither edge is a threefold level that lies clear of the other bands, so no split-off energy is given.", "Spins at the valence edge: the band's two branches lie 12 meV apart. The edge lies 0.021 Å⁻¹ from Γ, where time reversal makes them meet, and 3.1 meV higher than the band there. Near Γ they part by 2αk, with a linear coefficient α of 0.31 eV Å across [0 0 1] and next to nothing along it. The spins circle round the point at right angles to k, in Rashba's pattern. Their component along any one axis makes up at most 49% of their squared length, with each direction of k weighted by its splitting squared. Rashba's pattern makes up 86% of the spins' squared length, with the same weights.", "Spins at the conduction edge: the band's two branches lie 160 meV apart. The edge lies 0.079 Å⁻¹ from Γ, where time reversal makes them meet, and 41 meV lower than the band there. Near Γ they part by 2αk, with a linear coefficient α of 1.09 eV Å across [0 0 1] and 0.88 along it. The spins mix Rashba's pattern with a radial one. Their component along any one axis makes up at most 66% of their squared length, with each direction of k weighted by its splitting squared. But the spin–orbit field that splits the branches keeps less to one axis than the spins do, since they follow it more fully along some axes than along others. The field's share, which is the largest α² over the sum of α² along α's three principal axes, is 38%, and counts as the overall share. Rashba's pattern makes up 33% of the spins' squared length, with the same weights."]}, "run_times": {"this_property": ["r²SCAN single point, 2 runs (10 atoms): 11 s (3×3×3 k-mesh) and 20 s (5×5×5 k-mesh) on 4 vCPUs (Intel Xeon).", "r²SCAN single point with band energies, 4 runs (10 atoms, 3×3×3 k-mesh): from 13 s (bands at 9 k-points) to 31 s (bands at 55 k-points) on 4 vCPUs (Intel Xeon), summing to 88 s.", "r²SCAN+SOC single point with band energies (10 atoms, 3×3×3 k-mesh, with a search for the band edges over many further k-points): 25 s on 16 vCPUs (AMD EPYC).", "Together these used 15 vCPU-minutes."]}}